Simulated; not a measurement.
{"material": "amorphous SnO₂", "defect": "Sn vacancy", "method": "These results are calculated by density functional theory, in the hybrid HSE06 unless a key names another functional. The film is modelled by 6 periodic cells, with no surface, which were chosen from 8 for a low energy and a wide gap. First the learned potential PET-MAD-S 1.6 quenched them from the melt at about 60 K/ps, with springs to keep hot anions from pairing. r²SCAN then aged each by keeping whichever of over 100 local disturbances lowered it, and r²SCAN+rVV10 relaxed it to zero stress. Plain r²SCAN then relaxed its atoms once more. Each site is a random Sn atom of a cell. The film only relaxes about the defect, and isn't melted or annealed with it. The search can move the defect by a bond or more, and to another place at each charge. Our plane-wave PAW DFT code relaxed each charge at fixed volume and spin, first in r²SCAN (500 eV) from distorted starts and from the neighbouring charges' structures, and then in HSE06 (450 eV) from the best of those, at the k-point (¼, ¼, ¼), with Γ too for the band edges. Spin–orbit coupling and zero-point motion are left out. Charged cells have Kumagai and Oba's correction, and vertical levels that of Gake et al., both in our own code, with the film's dielectric constants from perturbation theory in r²SCAN, at Γ in one to three of its cells.", "known_error": "In our tests, mostly on vacancies, H and main-group guests in oxides and nitrides, a site's thermodynamic level in HSE06 moved by 0.05 eV in VASP at the same structures (root mean square), by 0.2 in a cell four times as large, and by 0.2 with 60% more starts, which moved a mean of six sites by 0.1. Most hardly moved, and a few by 1 eV or more. Those starts moved HSE06's vertical levels by 0.4 eV, and formation energies in both HSE06 and r²SCAN by 0.2, apart from two sites in Si₃N₄. Where we compared them, HSE06's gaps of such cells lay from about 1.5 eV under measured ones (SiO₂ and AlN) to about 1 over (Nb₂O₅), so whether a level near an edge is in a real film's gap isn't settled.", "check_against_measurements": "In HSE06, eleven vertical levels in amorphous oxides were 0.9 eV from measured absorption, photoemission and detrapping energies (root mean square), which misses our bar of 0.6, though an absorption also has the attraction that these leave out. The error in a change was 1.2 eV, against 2.1 for predicting none. HSE06's thermodynamic levels in two silicate glasses failed against redox potentials in melts: under 80% of pairs were in order, and changes were worse than predicting none. A melt compensates each charge and these cells don't, and the errors follow the defect's charge, by about 1 eV for each unit.", "definitions": "A level is the Fermi level at which two relaxed charges are equal in energy, whatever barrier lies between them. A vertical level keeps the atoms of its first charge, and has no attraction between electron and hole. Each method's edges are its own highest filled and lowest empty levels of the same cell with nothing added. They can be tail states, and they and the film's own traps can lie on the miscoordinated atoms that a fast quench leaves. U is the level at which a charge gains an electron less that at which it loses one. It is given only at sites where every carrier is on or beside the defect, so its mean needn't be the difference of the mean levels. A carrier counts as spread if under about half of it lies in a sphere of 15 atoms' volume. So small a cell can't hold a shallow, hydrogen-like state. A state with no unpaired electron is spin-restricted. Each method has its own state of each charge, which is the lowest that it found, except that one with a spread carrier has to be 0.7 eV lower to count, and one with a carrier trapped elsewhere 0.5 eV. Charges that weren't tried can be lower, as the film itself can trap further carriers. A bond is any contact within 0.45 Å of the covalent radii's sum that no third atom bridges at over 80°. Formation energies have the Fermi level at the method's own valence edge, and exchange atoms with grey Sn. They leave out what the glass itself gained, where undoing the defect shows a gain. An atom's spin or share is that in its Voronoi cell.", "charges_tried": ["−2", "−3", "−4"], "site": "3 of 6", "place_angstrom": [4.58, 8.09, 3.49], "bonds_of_the_Sn_that_was_there_in_r2scan": "O at 1.99, O at 2.04, O at 2.05, O at 2.09, O at 2.23, O at 2.27 Å", "the_host_cells_atoms_by_number_of_bonds_in_r2scan": {"O": {"2": 6, "3": 63, "4": 1}, "Sn": {"5": 7, "6": 26, "7": 2}}, "structure_before_relaxing_made_from_the_r2scan_host": {"lattice_angstrom": [[11.055, -0.029, 0.294], [-0.033, 10.935, 0.009], [0.3, 0.011, 10.992]], "positions_angstrom": {"O1": [2.7, 7.37, 2.91], "O2": [2.78, 3.49, 9.49], "O3": [1.18, 5.95, 7.77], "O4": [7.9, 0.56, 2.01], "O5": [6.84, 5.52, 5.98], "O6": [4.8, 1.74, 8.73], "O7": [2.61, 1.46, 0.22], "O8": [8.23, 10.65, 9.56], "O9": [5.56, 3.01, 2.91], "O10": [2.59, 2.99, 2.46], "O11": [0.61, 1.98, 4.52], "O12": [7.83, 2.96, 0.97], "O13": [1.97, 9.09, 0.44], "O14": [7.21, 7.08, 8.13], "O15": [4.06, 9.74, 4.47], "O16": [9.7, 3.33, 2.94], "O17": [9.35, 5.8, 1.51], "O18": [0.13, 1.37, 2.03], "O19": [7.12, 10.46, 4.66], "O20": [9.08, 8.6, 1.82], "O21": [4.28, 8.81, 1.6], "O22": [10.06, 2.0, 10.49], "O23": [0.79, 4.03, 0.92], "O24": [5.97, 6.22, 0.98], "O25": [1.01, 0.75, 8.56], "O26": [7.3, 2.16, 9.53], "O27": [8.16, 2.06, 5.32], "O28": [6.03, 9.34, 8.86], "O29": [4.52, 7.63, 10.32], "O30": [3.42, 7.42, 5.32], "O31": [0.66, 7.01, 1.48], "O32": [7.35, 5.45, 2.99], "O33": [8.42, 9.14, 6.77], "O34": [9.36, 4.67, 5.61], "O35": [11.0, 7.51, 10.44], "O36": [6.04, 3.33, 7.26], "O37": [6.68, 8.38, 2.82], "O38": [2.47, 0.24, 2.85], "O39": [9.8, 6.7, 7.44], "O40": [1.32, 10.71, 5.54], "O41": [7.27, 4.78, 9.84], "O42": [4.96, 6.11, 3.9], "O43": [10.12, 9.22, 8.73], "O44": [9.99, 0.81, 7.36], "O45": [6.08, 8.06, 5.68], "O46": [10.35, 4.78, 9.79], "O47": [9.61, 10.64, 4.34], "O48": [6.77, 0.32, 7.13], "O49": [5.82, 0.34, 11.05], "O50": [1.97, 8.74, 7.93], "O51": [0.37, 9.19, 2.78], "O52": [0.8, 8.02, 5.4], "O53": [0.29, 5.29, 3.59], "O54": [10.34, 10.58, 0.36], "O55": [3.63, 10.47, 9.78], "O56": [4.91, 3.15, 0.35], "O57": [4.92, 1.18, 5.28], "O58": [8.94, 3.64, 7.96], "O59": [3.32, 3.18, 4.81], "O60": [4.87, 0.6, 2.34], "O61": [3.58, 5.29, 1.36], "O62": [2.79, 1.67, 7.18], "O63": [4.0, 9.92, 7.06], "O64": [9.13, 7.14, 4.39], "O65": [0.76, 3.43, 7.0], "O66": [2.23, 6.09, 10.35], "O67": [4.82, 5.15, 9.44], "O68": [7.8, 7.72, 10.59], "O69": [3.83, 4.72, 6.84], "O70": [4.14, 7.02, 7.84], "Sn71": [6.36, 0.38, 9.14], "Sn72": [0.6, 0.09, 3.59], "Sn73": [5.4, 4.9, 2.38], "Sn74": [7.77, 3.66, 6.32], "Sn75": [5.52, 10.23, 5.81], "Sn76": [8.55, 0.24, 6.04], "Sn77": [9.24, 5.21, 3.61], "Sn78": [0.81, 7.29, 3.57], "Sn79": [3.79, 1.7, 3.6], "Sn80": [10.53, 4.81, 7.51], "Sn81": [4.91, 6.32, 6.04], "Sn82": [0.67, 3.3, 2.94], "Sn83": [11.03, 5.66, 0.33], "Sn84": [9.44, 1.77, 1.52], "Sn85": [8.13, 9.8, 3.11], "Sn86": [8.03, 7.24, 6.11], "Sn87": [2.89, 7.26, 0.87], "Sn88": [6.24, 6.55, 9.92], "Sn89": [2.47, 9.07, 5.92], "Sn90": [3.48, 10.6, 0.98], "Sn91": [10.24, 0.2, 9.46], "Sn92": [7.72, 7.06, 1.58], "Sn93": [4.29, 2.73, 6.44], "Sn94": [2.8, 3.56, 0.54], "Sn95": [4.01, 8.82, 8.76], "Sn96": [5.76, 3.44, 9.37], "Sn97": [8.09, 8.77, 8.82], "Sn98": [11.02, 8.85, 1.03], "Sn99": [0.84, 1.53, 6.55], "Sn100": [8.79, 3.51, 10.0], "Sn101": [0.28, 7.73, 8.12], "Sn102": [2.98, 5.4, 8.56], "Sn103": [2.83, 1.33, 9.2], "Sn104": [6.19, 1.75, 1.34]}}, "gap_in_hse06_ev": 2.38, "gap_in_r2scan_ev": 1.26, "levels": [{"charges": "−2/−3", "above_valence_edge_in_hse06_ev": 3.26, "below_conduction_edge_in_hse06_ev": -0.88, "above_valence_edge_in_r2scan_ev": 2.19, "notes_on_hse06": ["Here it lies above the conduction edge, so charge −3 is at best metastable."]}, {"charges": "−3/−4", "above_valence_edge_in_hse06_ev": 2.66, "below_conduction_edge_in_hse06_ev": -0.28, "above_valence_edge_in_r2scan_ev": 1.87, "notes_on_hse06": ["Here it lies above the conduction edge, so charge −4 is at best metastable."]}, {"charges": "−2/−4", "above_valence_edge_in_hse06_ev": 2.96, "below_conduction_edge_in_hse06_ev": -0.58, "above_valence_edge_in_r2scan_ev": 2.03, "notes_on_hse06": ["Here it lies above the conduction edge, so charge −4 is at best metastable."]}], "vertical_levels": [{"from_charge": "−3", "to_charge": "−2", "above_valence_edge_in_hse06_ev": 0.74, "below_conduction_edge_in_hse06_ev": 1.64}, {"from_charge": "−3", "to_charge": "−4", "above_valence_edge_in_hse06_ev": 4.07, "below_conduction_edge_in_hse06_ev": -1.69, "notes_on_hse06": ["Here it lies within the conduction band."]}, {"from_charge": "−4", "to_charge": "−3", "above_valence_edge_in_hse06_ev": 1.35, "below_conduction_edge_in_hse06_ev": 1.03}], "u_by_charge_in_hse06_ev": {"−3": -0.6}, "states_in_hse06": [{"charge": "−2", "unpaired_electrons": 0, "carriers": "on or beside the defect", "lowest_of_the_charges_tried_at_fermi_levels": "throughout the gap", "formation_energy_in_r2scan_ev": 9.61, "correction_included_in_hse06_ev": 0.98, "new_bonds_between_anions": ["O1–O30 at 1.43 Å"], "other_minima": [{"uncorrected_energy_over_this_in_hse06_ev": 1.17, "unpaired_electrons": 0}], "unpaired_electrons_tried_in_either_method": [0, 2], "starts": {"HSE06": 2, "r²SCAN": 22}, "largest_force_ev_per_angstrom": 0.01, "relaxed_positions_of_atoms_that_moved_over_0.15_angstrom": {"O1": [2.53, 7.23, 3.9], "O9": [5.79, 3.13, 2.82], "O11": [0.31, 1.97, 4.49], "O13": [1.9, 9.1, 0.28], "O15": [3.8, 10.05, 4.6], "O21": [4.0, 8.77, 1.68], "O24": [6.11, 6.13, 0.98], "O30": [3.1, 7.38, 5.2], "O31": [0.92, 7.01, 1.59], "O32": [7.37, 5.68, 3.13], "O37": [6.81, 8.47, 2.66], "O38": [2.25, 0.15, 2.71], "O42": [4.67, 5.29, 4.27], "O52": [0.67, 8.15, 5.76], "O57": [5.08, 1.3, 5.25], "O59": [2.8, 2.54, 4.91], "O60": [4.71, 0.68, 2.27], "O64": [9.38, 7.12, 4.48], "O67": [4.88, 5.2, 9.27], "O70": [4.02, 7.05, 7.64], "Sn72": [0.44, 0.09, 3.56], "Sn73": [5.42, 5.02, 2.51], "Sn78": [0.48, 7.33, 3.86], "Sn79": [3.6, 1.11, 3.82], "Sn81": [4.86, 6.35, 5.88], "Sn93": [4.2, 2.78, 6.3], "Sn101": [0.32, 7.78, 7.94]}}, {"charge": "−3", "unpaired_electrons": 1, "carriers": "on or beside the defect", "formation_energy_in_r2scan_ev": 11.8, "correction_included_in_hse06_ev": 1.83, "atoms_with_most_spin": [{"atom": "O21", "spin": 0.9, "from_where_the_vacancy_was_made_angstrom": 2.3, "bonds": "Sn at 2.06, Sn at 2.28 Å"}], "other_minima": [{"uncorrected_energy_over_this_in_hse06_ev": 0.13, "unpaired_electrons": 1}], "unpaired_electrons_tried_in_either_method": [1], "starts": {"HSE06": 3, "r²SCAN": 14}, "largest_force_ev_per_angstrom": 0.037, "relaxed_positions_of_atoms_that_moved_over_0.15_angstrom": {"O1": [2.93, 7.38, 2.86], "O9": [5.76, 3.06, 2.82], "O11": [0.28, 1.92, 4.48], "O15": [3.81, 10.06, 4.56], "O21": [4.42, 8.89, 1.32], "O26": [7.32, 2.18, 9.35], "O30": [3.13, 7.32, 5.39], "O32": [7.33, 5.6, 3.11], "O37": [6.78, 8.47, 2.72], "O38": [2.24, 0.1, 2.67], "O42": [4.7, 5.09, 4.37], "O52": [0.74, 8.15, 5.3], "O54": [10.57, 10.49, 0.2], "O57": [5.05, 1.34, 5.21], "O59": [2.74, 2.54, 4.89], "O60": [4.66, 0.67, 2.23], "O64": [9.02, 7.19, 4.49], "O69": [3.68, 4.71, 6.8], "Sn72": [0.43, 0.02, 3.56], "Sn73": [5.41, 4.96, 2.56], "Sn78": [1.13, 7.27, 3.58], "Sn79": [3.57, 1.11, 3.79], "Sn81": [4.76, 6.38, 5.88], "Sn84": [9.36, 1.92, 1.54], "Sn86": [7.9, 7.3, 6.13], "Sn90": [3.36, 10.61, 0.88], "Sn93": [4.19, 2.87, 6.2]}}, {"charge": "−4", "unpaired_electrons": 0, "formation_energy_in_r2scan_ev": 13.68, "correction_included_in_hse06_ev": 2.89, "unpaired_electrons_tried_in_either_method": [0], "starts": {"HSE06": 2, "r²SCAN": 10}, "largest_force_ev_per_angstrom": 0.016, "relaxed_positions_of_atoms_that_moved_over_0.15_angstrom": {"O1": [2.74, 7.15, 2.9], "O6": [4.86, 1.66, 8.86], "O9": [5.86, 3.08, 2.84], "O11": [0.26, 1.93, 4.49], "O15": [3.84, 10.09, 4.59], "O21": [4.29, 8.94, 1.47], "O26": [7.36, 2.19, 9.33], "O30": [3.25, 7.38, 5.36], "O31": [0.48, 7.0, 1.55], "O32": [7.29, 5.63, 3.18], "O38": [2.24, 0.13, 2.72], "O42": [4.72, 5.01, 4.46], "O49": [6.01, 0.36, 11.09], "O54": [10.5, 10.52, 0.21], "O57": [5.05, 1.39, 5.23], "O59": [2.68, 2.5, 4.94], "O60": [4.67, 0.74, 2.25], "O61": [3.71, 5.23, 1.41], "O62": [2.92, 1.78, 7.26], "O69": [3.66, 4.73, 6.85], "Sn72": [0.43, 0.05, 3.58], "Sn73": [5.41, 4.95, 2.6], "Sn79": [3.58, 1.11, 3.82], "Sn81": [4.8, 6.38, 5.92], "Sn87": [3.12, 7.35, 1.0], "Sn93": [4.18, 2.93, 6.19], "Sn99": [1.0, 1.61, 6.43]}}]}